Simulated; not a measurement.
{"formula": "Ba6IrGa", "space_group": "Pm", "property": "magnetic ground state among collinear orders", "method": {"name": "r²SCAN", "program": "dft", "known_error": "On metals with no moment on V to Ni or in an f shell in our tests, it told rightly whether a magnet has a net moment or is an antiferromagnet in 4 of 7, gave moments to 7 of 18 that have no magnetic order, and made weak magnets' moments several times too large. Its competing phases and elements may have used any of our builds. Put on one zero, their energies agreed within 0.13 meV per atom in nine of ten, but about one magnetic run in fifty ended in another state."}, "notes": ["The moments are spins alone, and a site's is that within a sphere whose radius is about 0.4 of its atom's shortest bond.", "A label such as Ba6 counts that element's sites, in the structure's order.", "The values leave out spin–orbit coupling.", "r²SCAN can give a metal moments that are too large, or that the real one lacks, and can choose the wrong order."], "caution": "Some of these results are doubtful; see the notes after them.", "structure": {"cell": {"a": 9.154, "b": 4.408, "c": 9.861, "beta": 96.87}, "sites": [["Ba", "1a", 0, 0, 0], ["Ba", "1a", 0.0178, 0, 0.3862], ["Ba", "1a", 0.4419, 0, 0.3982], ["Ba", "1b", 0.2924, 0.5, 0.8118], ["Ba", "1b", 0.5965, 0.5, 0.1022], ["Ba", "1b", 0.7641, 0.5, 0.6636], ["Ir", "1a", 0.3156, 0, 0.1], ["Ga", "1b", 0.2316, 0.5, 0.1818]], "relaxed_in": "r²SCAN", "starting_structure": "a calculated one from the Alexandria database"}, "values": {"magnetic_order": "antiferromagnetic", "kind_of_order_is_decided_in_this_method": true, "net_moment_μB_per_formula_unit": 0.0, "site_moments_μB": {"Ba6": [0.07, -0.07], "Ir": [0.05, -0.05]}}, "ground_state": {"method": "r²SCAN", "program": "dft", "energy_above_hull_meV_per_atom": 77}, "notes_on_the_results": {"notes": ["By their coarse meshes of k-points, the list's energies can be several meV off.", "The crystal's relaxation began in space group Amm2 with 8 atoms in the primitive cell, and didn't keep that symmetry.", "Spins are parallel out to 9.15 Å, and opposed in all of the Ir–Ir pairs at 9.86 Å and in none at 10.16 Å. The spins form alternating (001) layers, 9.8 Å apart.", "This is the lowest state found from seven collinear starts. The list's distances and energies, per Ir, are from rougher runs with fewer k-points, on the structure relaxed from parallel spins. With the two compared states relaxed and with the full k-points, this state lies 49 meV per Ir below parallel spins. The list leaves out the state without moments, which lies at +94."]}}